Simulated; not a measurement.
{"formula": "Fe2PdO5", "space_group": "C2/c", "property": "lattice thermal conductivity", "of": {"temperature_K": 300}, "method": {"name": "the phonons' Boltzmann equation with three-phonon, four-phonon and isotope scattering but none by spins, and wave-like tunnelling between branches, on forces from r²SCAN+U", "program": "The DFT code, phono3py 4.13 and FourPhonon 1.3, with our own scripts for the force constants", "known_error": "In our test of r²SCAN near 300 K on 44 crystals that are bonded in three dimensions, it lay typically 13% above single crystals' measured values and 50% above polycrystals', and one in ten was off by a factor of 2. None of those was a metal or a magnet, or held hydrogen."}, "notes": ["The conductivity is a mean over directions, for the perfect lattice as it is at 0 K, whether or not that survives to this temperature.", "The force constants were fitted to the forces in 46 randomly displaced supercells, with Born charges found by perturbation theory with PBEsol+U, on the crystal as relaxed in that, with a U of 3.5 eV on Fe.", "The forces are those of the antiferromagnetic state that was calculated, at 0 K. Heat that the spins carry is left out, and so is their scattering of phonons. That scattering would lower the lattice's part, above all where the spins are disordered. In our test at 300 K, MnF₂, MnO and MnTe, and NiO and Fe₂O₃ with a U, came out at 0.7 to 1.4 times their measured conductivities, but Cr₂O₃ at 3.4 times.", "The strongest bonds set the cubic forces' share, which says little of a loosely held atom.", "The carriers' medians are weighted by the heat that each mode carries, and that of the free path needn't be the product of the other two. These medians follow whichever modes still carry the heat, so more scattering can raise them.", "Branches are counted from the lowest at each wavevector.", "The phonons' mesh has 450 wavevectors, and a listed mode's share of the heat is that of all its equivalent wavevectors together. The modes nearest Γ also stand for the longer waves that the mesh misses, so their shares, and those of the lowest frequencies, depend on the mesh.", "Tunnelling between branches is in the conductivity, and is left out of the shares of the heat and of the medians.", "The crystal is taken as perfectly ordered, and any mixing of its elements on one kind of site, as in a solid solution, would usually lower the conductivity, and greatly if their masses differ widely.", "An element's sites are numbered in the order in which the structure lists them.", "The heat capacity and the diffusivity too are the vibrations' alone.", "Wavevectors q are in the reciprocal axes of the conventional cell.", "The remaining notes are on the crystal's structure and ground state.", "In our tests on oxides, the gap in r²SCAN with a U missed measured ones by 0.5 eV on average, and was about as often too wide as too narrow.", "r²SCAN+U can choose the wrong magnetic order, or give one to a crystal that really has none."], "structure": {"cell": {"a": 10.196, "b": 5.107, "c": 6.991, "beta": 111.29}, "sites": [["Fe", "8f", 0.1363, 0.4888, 0.2291], ["Pd", "4a", 0, 0, 0], ["O", "4e", 0, 0.8035, 0.25], ["O", "8f", 0.0824, 0.3408, 0.4529], ["O", "8f", 0.1876, 0.1559, 0.151]], "relaxed_in": "r²SCAN+U (U = 2.5 eV on Fe)", "starting_structure": "a calculated one from the Open Quantum Materials Database"}, "values": {"conductivity_W_per_m_K": 10, "conductivity_by_axis_W_per_m_K": {"a": 9.4, "b": 10, "c": 11}, "principal_conductivities_W_per_m_K": [9.2, 10, 11], "isotopically_pure_conductivity_W_per_m_K": 10, "conductivity_in_100_nm_grains_W_per_m_K": 6.2, "conductivity_by_axis_within_one_100_nm_grain_W_per_m_K": {"a": 5.3, "b": 6.6, "c": 6.7}, "frequency_below_which_heat_is_carried_in_100_nm_grains_cm-1": {"50%": 97, "90%": 240}, "percent_of_heat_by_the_lowest_three_branches_in_100_nm_grains": 68, "lattice_thermal_diffusivity_mm2_per_s": 3.5, "isochoric_heat_capacity_MJ_per_m3_K": 2.93, "heat_carriers": {"median_free_path_nm": 56, "median_speed_km_per_s": 3.5, "median_lifetime_ps": 13, "percent_of_heat_capacity_that_carries_half_the_heat": 0.64}, "frequency_below_which_heat_is_carried_cm-1": {"50%": 73, "90%": 207}, "percent_of_heat_by_frequency_cm-1": {"0 to 50": 23, "50 to 100": 46, "100 to 150": 16, "150 to 200": 5, "200 to 250": 6, "250 to 300": 2, "over 300": 3}, "percent_of_heat_by_branch": {"1": 29, "2": 28, "3": 24, "4": 2, "5": 2, "6": 1, "7 to 48": 14}, "modes_that_carry_the_most_heat": [{"branch": 1, "at": "q = (1/5, 0, 0)", "equivalent_wavevectors": 2, "frequency_cm-1": 21, "speed_km_per_s": 3.1, "lifetime_ps": 250, "percent_of_heat": 4.0}, {"branch": 3, "at": "q = (1/5, 1/9, 0)", "equivalent_wavevectors": 4, "frequency_cm-1": 73, "speed_km_per_s": 6.9, "lifetime_ps": 19, "percent_of_heat": 2.9}, {"branch": 2, "at": "q = (0, 1/9, 1/5)", "equivalent_wavevectors": 4, "frequency_cm-1": 52, "speed_km_per_s": 4.0, "lifetime_ps": 45, "percent_of_heat": 2.7}, {"branch": 3, "at": "q = (0, 0, 1/5)", "equivalent_wavevectors": 2, "frequency_cm-1": 73, "speed_km_per_s": 6.9, "lifetime_ps": 23, "percent_of_heat": 2.6}, {"branch": 3, "at": "q = (0, 1/9, 0)", "equivalent_wavevectors": 2, "frequency_cm-1": 54, "speed_km_per_s": 7.3, "lifetime_ps": 26, "percent_of_heat": 2.5}, {"branch": 1, "at": "q = (1/5, 0, −1/5)", "equivalent_wavevectors": 2, "frequency_cm-1": 32, "speed_km_per_s": 3.5, "lifetime_ps": 78, "percent_of_heat": 2.3}, {"branch": 2, "at": "q = (0, 1/9, 0)", "equivalent_wavevectors": 2, "frequency_cm-1": 28, "speed_km_per_s": 3.8, "lifetime_ps": 86, "percent_of_heat": 2.2}, {"branch": 1, "at": "q = (1/5, 1/9, −1/5)", "equivalent_wavevectors": 4, "frequency_cm-1": 40, "speed_km_per_s": 3.3, "lifetime_ps": 53, "percent_of_heat": 2.1}], "heat_capacity_weighted_anharmonic_linewidth_percent_of_frequency": 1.5, "cubic_forces_at_classical_thermal_displacements_percent_of_harmonic": 14, "four_phonon_percent_of_heat_carrying_phonons_scattering": 6, "tunnelling_percent_of_conductivity": 4}, "ground_state": {"method": "r²SCAN+U", "program": "dft", "energy_above_hull_meV_per_atom": 4, "magnetic_order": "antiferromagnetic"}, "notes_on_the_results": {"notes": ["The direction of the lowest principal value lies 2° from the normal to b and c.", "The conductivity would be 7% higher without four-phonon scattering, and unchanged in the relaxation-time approximation.", "Our own correction for the longest sound waves, which phono3py's mesh samples poorly, gives 16% of the conductivity.", "The grains' walls are taken to scatter every phonon. The conductivity in grains includes 0.46 W/(m K) of tunnelling, which was calculated again with the walls' scattering added to the modes' widths. The values by axis within one grain include tunnelling.", "Tunnelling isn't calculated again for the mean values without four-phonon scattering and with one isotope of each element, but is held at 0.46 W/(m K).", "By the fitted force constants, the lowest optical mode at Γ is 142 cm⁻¹, with 84% of its kinetic energy on Fe and 16% on O (11% on O3); and the lowest mode of the waves that double the cell, at the zone-boundary point q = (1, 0, 0), is 75 cm⁻¹, moving the atoms mostly along c, with 47% of its kinetic energy on Fe, 34% on Pd and 19% on O. A mode can be low because its atoms are heavy, so these shares needn't show which atom is held most loosely.", "A separate calculation of its harmonic spectrum, by frozen waves, found no imaginary mode at its own wavevectors."]}, "run_times": {"this_property": ["Drawing of randomly displaced supercells: 4 s on 4 vCPUs (AMD EPYC).", "r²SCAN+U single point, 50 runs (spin-polarised): from 42 s (96 atoms, 2×2×2 k-mesh) to 6.8 min (160 atoms, 12 k-points) on 16 vCPUs, summing to 2.0 h.", "PBEsol+U single point (32 atoms, 36 k-points, spin-polarised): 22 s on 4 vCPUs (AMD EPYC).", "PBEsol+U single point, 2 runs (32 atoms, spin-polarised): 33 s (120 k-points) and 72 s (144 k-points) on 16 vCPUs (Intel Xeon).", "PBEsol+U relaxation (32 atoms, 60 k-points, spin-polarised, 5 steps): 35 s on 16 vCPUs (Intel Xeon).", "PBEsol+U single point with band energies, 3 runs (32 atoms, 120 k-points, spin-polarised): from 24 s (bands at 30 k-points) to 3.1 min (bands at 126 k-points) on 16 vCPUs, summing to 4.2 min.", "PBEsol+U DFPT permittivity and Born charges with their ground state (32 atoms, 120 k-points, further k-points of its own for the field's response, spin-polarised): 7.3 min on 16 vCPUs (Intel Xeon).", "phono3py and FourPhonon, phonon Boltzmann transport with three-phonon scattering and randomly sampled four-phonon processes, after a fit of force constants to given forces (16 atoms, 450 three-phonon q-points): 6.4 min on 16 vCPUs (Intel Xeon).", "Together these used 37 vCPU-hours."]}}